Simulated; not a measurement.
{"formula": "BN", "space_group": "F-43m", "property": "the elastic constants, and the bulk, shear and Young's moduli", "method": {"name": "small strains, starting from the crystal as relaxed in BEEF-vdW", "program": "VASP 6.6.1", "run_in": "BEEF-vdW", "as_run": ["VASP strained the relaxed crystal, in BEEF-vdW."], "in_general": "The cell is strained slightly along each independent direction, its atoms are relaxed, and the elastic constants are read from the stresses, in the ground state's own method and magnetic order. The moduli are Hill's means for a dense polycrystal at 0 K. They say how a perfect crystal gives at first, and nothing of when it yields or breaks. Our DFT code, VASP or ABINIT gives the forces and stresses, and our own scripts fit the constants to them. Outside our DFT code they also relax the atoms, and they correct VASP's stress for its cutoff."}, "notes": ["VASP strained the relaxed crystal, in BEEF-vdW."], "structure": {"cell": {"a": 3.627}, "sites": [["B", "4a", 0, 0, 0], ["N", "4c", 0.25, 0.25, 0.25]], "relaxed_in": "BEEF-vdW", "starting_structure": "a measured one from the Crystallography Open Database"}, "values": {"bulk_modulus_in_GPa": 367, "shear_modulus_in_GPa": 383, "Young's_modulus_in_GPa": 853}, "notes_on_the_results": {"notes": ["Elastic constants in GPa (atoms relaxed under strains of about 1%): C₁₁ = 780, C₁₂ = 161, C₄₄ = 442.", "A polycrystal, by Hill's mean: bulk modulus 367 GPa, shear modulus 383 GPa, Young's modulus 853 GPa, Poisson's ratio 0.11."]}, "run_times": {"this_calculation": ["The learned potential PET-OMat, finite-difference Hessian to precondition DFT's relaxation, 2 runs (2 atoms): 8 s each on 4 vCPUs (AMD EPYC).", "VASP, BEEF-vdW relaxation in a fixed cell for the elastic constants, 2 runs (2 atoms, 11×11×11 k-mesh, 2 steps): 17 to 21 s each on 16 vCPUs.", "Together these used 11 vCPU-minutes."]}}